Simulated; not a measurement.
{"formula": "RbSrInCl6", "space_group": "P-31c", "property": "effective masses", "method": {"name": "r²SCAN+rVV10 without spin–orbit coupling or phonons, as the bare bands' conductivity masses, averaged over each edge's carriers at 300 K", "program": "The DFT code and BoltzTraP2 26.3.1", "known_error": "We have no test on bands as narrow as its holes', whose masses depend strongly on the functional, and whose real carriers often hop as small polarons, while in our tests the electrons' masses of 12 semiconductors were 8% off HSE06's."}, "notes": ["A carrier's mass is the harmonic mean over directions.", "The distance to the next band is the least at one k-point, among the states within 0.1 eV of the edge.", "Coordinates of k are in the reciprocal axes of the conventional cell.", "The remaining notes are on the crystal's structure and ground state.", "The gap of a halide in r²SCAN+rVV10 is typically 25 to 35% too narrow, by our tests."], "structure": {"cell": {"a": 7.173, "c": 13.161}, "sites": [["Rb", "2b", 0, 0, 0], ["Sr", "2c", "1/3", "2/3", 0.25], ["In", "2d", "2/3", "1/3", 0.25], ["Cl", "12i", 0.0374, 0.3901, 0.6375]], "relaxed_in": "r²SCAN+rVV10", "starting_structure": "a calculated one from the Alexandria database"}, "values": {"electron_mass_mₑ": 1.0, "electron_masses_by_direction_mₑ": {"in the ab plane": 0.94, "along c": 1.2}, "electron_density_of_states_mass_mₑ": 0.93, "effective_density_of_conduction_states_at_300_K_per_cm3": 2.3e+19, "conduction_bottom_at": "Γ", "distance_to_the_next_conduction_band_eV": 0.11, "hole_mass_mₑ": 16, "hole_masses_by_direction_mₑ": {"in the ab plane": 23, "along c": 10}, "hole_density_of_states_mass_mₑ": 24, "effective_density_of_valence_states_at_300_K_per_cm3": 2.9e+21, "valence_top_at": "near k = (0.5, −0.22, 0.33)", "distance_to_the_next_valence_band_eV": 0.0}, "ground_state": {"method": "r²SCAN+rVV10", "program": "dft", "energy_above_hull_meV_per_atom": 52, "magnetic_order": "none"}, "run_times": {"this_property": ["r²SCAN+rVV10 single point with band energies, 5 runs (18 atoms, 32 k-points): from 15 s (bands at 24 k-points) to 55 s (bands at 320 k-points) on 16 vCPUs (Intel Xeon), summing to 2.5 min.", "r²SCAN+rVV10 single point with band energies (18 atoms, 32 k-points, bands at 1 k-point): 22 s on 4 vCPUs (Intel Xeon).", "BoltzTraP2, band interpolation and Boltzmann transport (18 atoms, 18 bands, 131 irreducible k-points): 5 s on 4 vCPUs (AMD EPYC).", "Together these used 41 vCPU-minutes."]}}